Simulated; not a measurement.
{"formula": "Y2HfCo", "space_group": "Pnma", "property": "magnetic ground state among collinear orders", "method": {"name": "r²SCAN", "program": "dft", "known_error": "On metals of V to Ni other than oxides and halides in our tests, it told rightly whether a magnet has a net moment or is an antiferromagnet in 82 of 96, made strong magnets' net moments 14% too large on average, and gave moments to 13 of 22 that have no magnetic order. Its competing phases and elements may have used any of our builds. Put on one zero, their energies agreed within 0.13 meV per atom in nine of ten, but about one magnetic run in fifty ended in another state."}, "notes": ["The values leave out spin–orbit coupling.", "r²SCAN puts the magnetic metals Cr, Fe and Co too low in energy beside many of their compounds, so one that has been made can seem unstable, most of all where that element is among its competing phases."], "values": {"magnetic_order": "none", "kind_of_order_is_decided_in_this_method": true, "net_moment_μB_per_formula_unit": 0.0}, "structure": {"cell": {"a": 6.568, "b": 9.329, "c": 6.166}, "sites": [["Y", "8d", 0.1836, 0.0664, 0.1827], ["Hf", "4c", 0.0514, 0.25, 0.6489], ["Co", "4c", 0.3894, 0.25, 0.4899]], "relaxed_in": "r²SCAN", "starting_structure": "a guess, made by putting other elements into a known structure and scaling its cell"}, "ground_state": {"method": "r²SCAN", "program": "dft", "energy_above_hull_meV_per_atom": 208}, "notes_on_the_results": {"notes": ["No lower state came from starting with parallel or opposed spins."]}}